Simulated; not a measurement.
{"formula": "ZrFePt2", "space_group": "I4/mmm", "property": "Bader charges", "method": {"name": "r²SCAN, with Bader's analysis of the density", "program": "our DFT code", "known_error": "In our tests on over 100 crystals, our DFT code's and VASP's mean charges of an element differed by 0.01 e in the median, and by about 0.3 e at most, in perchlorates, where our DFT code's match a calculation with all the electrons."}, "notes": ["A Bader charge is not an oxidation state: in a salt it's usually smaller, and in an alloy it also counts how the atoms share the space.", "Our own script averages the atoms' charges, and gives any maximum of the density on a bond between two like atoms of a non-metal or metalloid to those atoms.", "Electrons between the atoms, as in an electride, count as an atom's unless the density has a maximum there.", "The values leave out spin–orbit coupling.", "The remaining notes are on the crystal's structure and ground state.", "r²SCAN puts the magnetic metals Cr, Fe and Co too low in energy beside many of their compounds, so one that has been made can seem unstable, most of all where that element is among its competing phases.", "r²SCAN can give a metal moments that are too large, or that the real one lacks, and can choose the wrong order."], "values": {"mean_charges_e": {"Zr": 1.78, "Fe": 0.38, "Pt": -1.08}, "mean_basin_volumes_Å3": {"Zr": 12.0, "Fe": 12.0, "Pt": 19.7}}, "structure": {"cell": {"a": 3.992, "c": 7.958}, "sites": [["Zr", "2a", 0, 0, 0], ["Fe", "2b", 0, 0, 0.5], ["Pt", "4d", 0, 0.5, 0.25]], "relaxed_in": "r²SCAN", "starting_structure": "a calculated one from the Alexandria database"}, "ground_state": {"method": "r²SCAN", "program": "our DFT code", "energy_above_hull_meV_per_atom": 73, "magnetic_order": "ferromagnetic"}, "run_times": {"this_property": ["Our DFT code, r²SCAN single point with Bader charges (4 atoms, 3,456 k-points, spin-polarised): 3.0 min on 4 vCPUs (Intel Xeon)."]}}